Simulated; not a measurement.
{"property": "XPS core-level shifts at a defect", "host": "zinc-blende GaAs", "formula": "GaAs", "space_group": "F-43m", "defect": "B on a site of Ga next to Zn on a site of Ga", "symbol": "B_Ga–Zn_Ga(-1)", "charge": -1, "series": ["Core-level shifts of B in zinc-blende GaAs", "Core-level shifts of Zn in zinc-blende GaAs", "Core-level shifts of the host's atoms around a guest on a site of Ga next to Zn on a site of Ga in zinc-blende GaAs"], "method": "Every value is calculated by DFT, and not measured, in the plane-wave PAW program VASP 6.6.1. The cell has 216 sites, on a lattice from r²SCAN in our DFT code, with one mean-value k-point, a cutoff of 410 eV, a finer grid for the density than usual and the PAW files As_GW, B_GW, Ga_GW and Zn. The start is the lowest state of this charge in an earlier search of many sites, shapes and spins, in r²SCAN and HSE06. Its relaxation is in the meta-GGA r²SCAN, as a closed shell. That state's bonds, charges and core levels are used to choose at most three atoms, within 5.5 Å of the defect. On that structure, r²SCAN, the screened hybrid HSE06 and the GGA PBEsol give each one's binding energy as the difference of two total energies (ΔSCF), without and with a whole core hole. Its electron leaves the cell, the valence electrons relax, and the atoms and the other core electrons are held. The hole has no spin, and there is no spin–orbit coupling. Such an energy holds a constant of the PAW file, so only its shift is given, from a reference in the same supercell. Our own code aligns each cell with the perfect one by its far atoms' core levels, and takes out the potential of a charged defect's images, as Kumagai and Oba's point charges (Phys. Rev. B 89, 195205) in the crystal's calculated static permittivity. Bader charges are from critic2, with the smooth valence density summed in the whole density's basins, so they can differ from all-electron ones. The warm-ups start from neutral atoms' density, which in a charged cell draws a harmless warning from VASP's mixer (BRMIX).", "definitions": "A positive shift is to a higher binding energy. It's that between two peaks of one sample, with one Fermi level, in the limit of few defects. A defect that moves the Fermi level also moves all the peaks together, which isn't counted. A charged defect's own potential is counted, with no screening by free carriers or by a nearby defect of the other sign. The initial-state part is from the Kohn–Sham core level in the ground state, and the screening part is the rest, which is negative where the electrons screen the hole better than at the reference. The final state is the one that an SCF with a closed shell reached, and there are no satellites, widths or intensities. Few atoms lie beside a dilute defect, so a shift doesn't show that its peak could be seen. A small v is a vacancy.", "lab_check": "This method missed its lab check, whose mark was a mean miss of 25%. On 36 shifts of a host's atom with one or two known bonds changed, r²SCAN's mean miss was 0.63 eV, or 56% of the measured shifts' mean size (59% in HSE06 and 52% in PBEsol). Of the 34 that were measured at 0.3 eV or more, it gave 33 the right sign and 1 almost no shift, but it gave the smaller shift of Si–H in silicon the wrong sign. All are lines of O, C, Si, Ge or As, so no metal's line was checked, and none was measured at a lone defect in a bulk crystal. They are of the same bond at a surface, at an interface or in a film, where its strain, screening and charge differ. Our shift was too large in 13 of the 14 where our defect was charged (mostly O–H), and too small in 15 of the 22 where it was neutral. On 6 shifts between two forms of a guest, mostly in heavily doped or implanted samples, r²SCAN's mean miss was 2.55 eV (89%), with every sign right. Most of that miss is from two shifts in SiO₂ between forms of opposite charge, which it made about 2.5 times too large.", "known_error": "In our tests in r²SCAN, a cell about twice as large moved 35 shifts at 16 charged defects by a mean 0.02 eV (1.5% of their mean size) and at most 0.08, and 12 shifts at 6 neutral ones by a mean 0.04 eV (6%) and at most 0.15, at a deep defect in silicon. A cutoff of 600 eV with harder PAW files for the light elements moved 20 shifts by a mean 0.01 eV (0.7%). Like atoms' core levels in the perfect cells differ by up to 0.04 eV, and mostly by under 0.01, so a shift of under 0.1 eV means little. Searching 61 defects again, with three times the random moves, found a lower state at 7 of their 183 stable charges (4%).", "notes": ["With one k-point, atoms that should be alike beside a deep defect in silicon can differ in their places and shifts, and the most shifted of them is the one given. This host's narrow gap probably gives it the same error.", "In our test on one pair of gas molecules, the frozen core of this PAW file for B made the B 1s shift 7% larger than all-electron ΔSCF's in PySCF.", "This PAW file for As freezes the shallow 3d shell that holds the hole, which can put its shifts off, above all beside O or F. "], "lines": [{"line": "B 1s", "atom": "B1", "which": "the defect's own B", "neighbours_in_r²SCAN": "4 As at 2.15 to 2.18 Å", "Bader_charge_in_r²SCAN_e": 0.24, "against": "the line of B_Ga(0) in the same crystal", "shift_eV": {"r²SCAN": -0.29, "HSE06": -0.3, "PBEsol": -0.27}, "agreement_between_methods": "The three methods agree on the sign. They span 0.03 eV, or 10% of their mean size.", "parts_in_r²SCAN_eV": {"initial_state": -0.3, "screening": 0.01}, "alignment_and_images_included_in_r²SCAN_eV": -0.18, "reference_sites_in_r²SCAN": [{"neighbours": "4 As at 2.17 Å", "Bader_charge_e": 0.25}]}, {"line": "Zn 2p", "atom": "Zn2", "which": "the defect's own Zn", "neighbours_in_r²SCAN": "4 As at 2.44 to 2.47 Å", "Bader_charge_in_r²SCAN_e": 0.55, "against": "the line of Zn_Ga(-1) in the same crystal", "shift_eV": {"r²SCAN": 0.03, "HSE06": 0.03, "PBEsol": 0.02}, "agreement_between_methods": "The three methods agree that it's within 0.1 eV of zero. They span 0.01 eV.", "parts_in_r²SCAN_eV": {"initial_state": 0.02, "screening": 0.01}, "alignment_and_images_included_in_r²SCAN_eV": -0.02, "reference_sites_in_r²SCAN": [{"neighbours": "4 As at 2.44 Å", "Bader_charge_e": 0.55}]}, {"line": "As 3d", "atom": "As3", "which": "the As whose bonds the defect changes most, or one of several such, which is on or near a site of its own, 2.1 Å from the nearest part of the defect", "neighbours_in_r²SCAN": "1 B at 2.15 Å, 1 Zn at 2.47 Å and 2 Ga at 2.47 Å", "Bader_charge_in_r²SCAN_e": -0.54, "against": "the line of As in the perfect crystal", "shift_eV": {"r²SCAN": -0.3, "HSE06": -0.31, "PBEsol": -0.27}, "agreement_between_methods": "The three methods agree on the sign. They span 0.04 eV, or 14% of their mean size.", "parts_in_r²SCAN_eV": {"initial_state": -0.32, "screening": 0.02}, "alignment_and_images_included_in_r²SCAN_eV": -0.21, "reference_sites_in_r²SCAN": [{"neighbours": "4 Ga at 2.45 Å", "Bader_charge_e": -0.67}]}], "structure_in_r²SCAN": {"shape": "One B lies on a 4-fold site of Ga, with 4 As at 2.15 to 2.18 Å. One Zn lies on a 4-fold site of Ga, with 4 As at 2.44 to 2.47 Å. Those two atoms are 3.92 Å apart.", "largest_force_eV_per_Å": 0.02, "triplet_above_the_closed_shell_at_this_structure_and_k_point_eV": 1.5, "nearest_and_most_shifted_atoms": {"columns": "atom, x, y and z (Å from the defect's middle), Bader charge (e), and initial-state shift (eV; As 3d, B 1s, Ga 2p and Zn 2p) from its own site in the perfect crystal, or for one of the defect's own atoms from its reference. The initial-state shifts of Ga are rough here, with the d shell frozen, which has moved them by up to 0.6 eV, or more than their size", "rows": ["B1 1.388 1.386 0.011 +0.24 -0.30", "Zn2 -1.388 -1.385 -0.011 +0.55 +0.02", "As3 0.125 0.132 1.214 -0.54 -0.32", "As4 2.643 2.649 1.241 -0.54 +0.04", "As5 2.625 0.126 -1.266 -0.54 +0.02", "As6 0.125 2.626 -1.262 -0.54 +0.01", "As7 -0.051 -2.862 -1.417 -0.68 -0.56", "As8 -2.865 -0.047 -1.415 -0.68 -0.56", "As9 -2.827 -2.819 1.380 -0.67 -0.52", "Ga10 1.375 -1.358 2.737 +0.66 -0.22", "Ga11 -1.361 1.382 2.737 +0.66 -0.21", "Ga12 -1.420 1.354 -2.767 +0.66 -0.22", "Ga13 1.351 -1.418 -2.768 +0.66 -0.22", "Ga14 4.150 1.372 2.761 +0.66 -0.10", "Ga15 1.367 4.153 2.760 +0.66 -0.10", "Ga16 4.142 -1.391 -0.002 +0.66 -0.13", "Ga17 1.367 -4.274 -0.043 +0.66 -0.30", "Ga18 -4.278 1.370 -0.041 +0.66 -0.30", "Ga19 -1.482 -4.262 2.802 +0.66 -0.29", "Ga20 -4.266 -1.477 2.804 +0.66 -0.30"]}, "references": {"B_Ga(0)": "One B lies on a 4-fold site of Ga, with 4 As at 2.17 Å.", "Zn_Ga(-1)": "One Zn lies on a 4-fold site of Ga, with 4 As at 2.44 Å."}, "primitive_cell_Å": ["2.8340 -2.8341 0.0000", "-2.8340 0.0000 -2.8340", "2.8340 2.8341 0.0000"], "supercell_matrix": [[3, 6, 3], [3, 0, 3], [3, 0, -3]], "nearest_image_Å": 17}, "run_times": ["r²SCAN relaxation in VASP, with core levels and a triplet's single point, 3 runs (216 atoms): 802 to 1,408 s each on 16 vCPUs (AMD EPYC, Intel Xeon).", "r²SCAN relaxation of the perfect cell in VASP, with core levels (216 atoms): 655 s on 16 vCPUs (AMD EPYC).", "r²SCAN single point in VASP, and its Bader charges in critic2, 4 runs (216 atoms): 948 to 1,505 s each on 16 vCPUs (AMD EPYC, Intel Xeon).", "r²SCAN single points without a core hole and with each, in VASP, from a semilocal warm-up, 4 runs (216 atoms): 895 to 2,661 s each on 16 vCPUs (AMD EPYC, Intel Xeon).", "HSE06 single point without a core hole, in VASP, from a semilocal warm-up, 4 runs (216 atoms): 1,531 to 2,735 s each on 16 vCPUs (AMD EPYC, Intel Xeon).", "HSE06 single point with a core hole, in VASP, from a semilocal warm-up, 6 runs (216 atoms): 1,876 to 2,650 s each on 16 vCPUs (AMD EPYC, Intel Xeon).", "PBEsol single points without a core hole and with each, in VASP, from a semilocal warm-up, 4 runs (216 atoms): 333 to 2,381 s each on 16 vCPUs (AMD EPYC).", "PBEsol single point without a core hole, in VASP, from a semilocal warm-up (216 atoms): 140 s on 16 vCPUs (Intel Xeon)."]}